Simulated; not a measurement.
{"formula": "Gd2Ni7", "space_group": "R-3m", "property": "orbital make-up of the electronic states", "method": {"name": "r²SCAN, with Löwdin's projections of the states", "program": "our DFT code", "known_error": "In our tests on 61 crystals, our DFT code and VASP agreed within 0.05 eV on a centre and 1 point on a share nine times in ten, but another choice of orbitals often changes a share by 10 to 60% of itself, and typically moves a centre by 0.1 eV, or by 0.3 for an early metal's d and 0.7 for a metal's p."}, "notes": ["Our DFT code projects the states on free atoms' orbitals, made orthogonal by Löwdin's method, and our own script averages over energy, so counts and shares are approximate.", "A shell's centre is the mean energy of the middle 80% of its filled states, over all its element's atoms, and its marks are the means around their 10% and 90% points. Its count includes its share of the bonds, so a formally empty shell has one too.", "r²SCAN puts Gd's filled 4f states about 3 eV too high, and its empty ones too low.", "Energies are from the Fermi level, and states are counted down to −12 eV, or −17 for Gd 5d. A shell may have gaps between its marks, so its centre is a mean and needn't be a level. Weight in a distant band can pull a mark far out, and the centre too.", "Densities of states are of both spins, and are converged to about 5%, except beside narrow peaks and in dips. Those at the Fermi level are averaged over about 0.1 eV, so beside a steep edge they take in its tail.", "The rest of the states lies in shells that aren't named, such as most elements' outer s, or in no orbital, as between the atoms. Most metals' empty p shells aren't projected on, so their neighbours' counts and shares take in part of that weight.", "The d shell of Gd is wide enough to take in part of the neighbours' states, so its weight in the filled states and at the Fermi level can be too high.", "These states are calculated without spin–orbit coupling, which would split Gd 4f.", "The remaining notes are on the crystal's structure and ground state.", "r²SCAN can give a metal moments that are too large, or that the real one lacks, and can choose the wrong order."], "structure": {"cell": {"a": 4.909, "c": 36.001}, "sites": [["Gd", "6c", 0, 0, 0.3531], ["Gd", "6c", 0, 0, 0.4494], ["Ni", "3a", 0, 0, 0], ["Ni", "6c", 0, 0, 0.1121], ["Ni", "6c", 0, 0, 0.2216], ["Ni", "9d", 0.5, 0, 0.5], ["Ni", "18h", 0.1666, 0.8334, 0.7243]], "relaxed_in": "r²SCAN", "starting_structure": "a measured one from the Crystallography Open Database"}, "values": {"filled_shells": {"Gd 5d": {"electrons_per_atom": 2.4, "centre_eV": -2.8, "lower_mark_eV": -5.0, "upper_mark_eV": -0.8}, "Gd 4f": {"electrons_per_atom": 7.1, "centre_eV": -4.82, "lower_mark_eV": -4.9, "upper_mark_eV": -4.7}, "Ni 3d": {"electrons_per_atom": 8.8, "centre_eV": -1.98, "lower_mark_eV": -3.5, "upper_mark_eV": -0.7}}, "states_at_the_fermi_level_per_eV_per_atom": 0.78, "mean_states_per_eV_per_atom_in_ranges_from_the_fermi_level": {"−1.5 to 0 eV": 1.85, "−0.3 to 0 eV": 0.79, "0 to 0.3 eV": 0.68, "0 to 1.5 eV": 0.62}, "shares_at_the_fermi_level_percent": {"Ni 3d": 74, "Gd 5d": 11, "Gd 4f": 1, "the rest": 15}, "states_at_the_fermi_level_per_eV_per_atom_of_its_element": {"Gd 5d": 0.37, "Gd 4f": 0.018, "Ni 3d": 0.73}}, "ground_state": {"method": "r²SCAN", "program": "our DFT code", "energy_above_hull_meV_per_atom": 0, "magnetic_order": "ferrimagnetic"}, "notes_on_the_results": {"notes": ["Within 1.5 eV of the Fermi level the density of states, per eV and atom and averaged over about 0.1 eV, is highest (2.68) at −1.05 eV. Within 1.5 eV of the Fermi level it is lowest (0.41) at +0.80 eV."]}, "run_times": {"this_property": ["Our DFT code, r²SCAN single point with density of states (18 atoms, 9×9×9 k-mesh, 16×16×16 k-mesh for the density of states, spin-polarised): 8.2 min on 16 vCPUs (Intel Xeon)."]}}